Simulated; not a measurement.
{"formula": "LaSb", "space_group": "Fm-3m", "property": "relaxed structure and ground state", "method": {"name": "r²SCAN+rVV10", "program": "dft", "spin_orbit_shift_from": {"band gap": "r²SCAN+rVV10+SOC", "formation energy": "r²SCAN+rVV10+SOC"}, "in_general": "The crystal is relaxed with density functional theory in a plane-wave PAW code, using r²SCAN+rVV10, with spin. That is r²SCAN, a meta-GGA functional, with the nonlocal rVV10 term for dispersion forces. DFT starts from a learned potential's guess (PET-MAD or PET-OMat) where that lies near the starting structure, and from the starting structure too where the guess goes far. A few collinear magnetic orders are tried wherever a moment survives, and the relaxation keeps the starting symmetry unless such an order lowers it. All this is at 0 K, for perfectly ordered crystals, without zero-point energy, spin–orbit coupling or a Hubbard U."}, "values": {"volume_Å3_per_atom": 34.84, "density_g_per_cm3": 6.21, "formation_energy_eV_per_atom": -1.52, "cohesive_energy_eV_per_atom": 5.03, "band_gap_eV": 0.0, "formation_energy_with_spin_orbit_eV_per_atom": -1.525, "band_gap_with_spin_orbit_eV": 0.0, "magnetic_order": "none"}, "structure": {"cell": {"a": 6.532}, "sites": [["La", "4a", 0, 0, 0], ["Sb", "4b", 0.5, 0.5, 0.5]], "relaxed_in": "r²SCAN+rVV10", "starting_structure": "a measured one from the Crystallography Open Database", "before_relaxation": {"space_group": "Fm-3m", "cell": {"a": 6.49}, "sites": [["La", "4a", 0, 0, 0], ["Sb", "4b", 0.5, 0.5, 0.5]]}}, "measured": ["Measured at an unlisted temperature: a = 6.490 Å (Abdusalyamova et al., Journal of the Less-Common Metals 166, 221, 1990; COD 1537613). The relaxed volume is 1.9% larger."], "notes_on_the_results": {"notes": ["Relaxed LaSb: space group Fm-3m, 2 atoms in the primitive cell, 34.84 Å³ per atom, 6.21 g/cm³", "Neighbours: La has 6 Sb at 3.27 Å [octahedron]. Sb has 6 La at 3.27 Å [octahedron].", "Formation energy: −1.520 eV per atom, from double hcp La (space group P6_3/mmc) and rhombohedral Sb (space group R-3m).", "Magnetism: no moments. No lower state came from starting with parallel spins.", "Band gap (r²SCAN+rVV10): none, as the valence and conduction bands overlap, by at least 0.21 eV. The density of states at the Fermi level, averaged over about 0.1 eV, is 0.07 per eV per atom.", "Band gap in r²SCAN+rVV10, with spin–orbit coupling: none, as the valence and conduction bands overlap by at least 0.40 eV. Without it there is none, as they overlap by at least 0.21 eV. The two overlaps come from different k-points, so a change in them needn't all be the coupling's. The coupling raises the density of states at the Fermi level by 0.03 per eV per atom, to 0.10.", "In r²SCAN+rVV10 the coupling lowers the formation energy by 0.005 eV per atom, to −1.525."]}, "run_times": {"this_calculation": ["r²SCAN+rVV10 single point, 4 runs (2 atoms): from 3 s (9×9×9 k-mesh, light settings) to 18 s (5×5×5 k-mesh, spin-polarised) on 4 vCPUs, summing to 32 s.", "r²SCAN+rVV10 relaxation, 2 runs (2 atoms): 9 s (11×11×11 k-mesh, 4 steps) and 14 s (15×15×15 k-mesh, 2 steps) on 4 vCPUs.", "r²SCAN+rVV10 single point with band energies, 3 runs (2 atoms, 9×9×9 k-mesh): from 3 s (bands at 5 k-points) to 14 s (bands at 332 k-points) on 4 vCPUs, summing to 21 s.", "r²SCAN+rVV10 single point with density of states (2 atoms, 2,000 k-points): 4 s on 4 vCPUs (AMD EPYC).", "r²SCAN+rVV10+SOC single point with density of states (2 atoms, 2,000 k-points): 7 s on 16 vCPUs (AMD EPYC).", "r²SCAN+rVV10+SOC single point with band energies (2 atoms, 2,000 k-points, bands at 8 k-points): 17 s on 4 vCPUs (AMD EPYC).", "Together these used 8.3 vCPU-minutes."]}}